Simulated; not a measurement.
{"formula": "YFeO3", "space_group": "C2/m", "property": "relaxed structure and formation energy", "method": {"name": "r²SCAN+U (U = 2.5 eV on Fe)", "program": "dft", "known_error": "On oxides and halides with a U in our tests, it missed measured formation enthalpies by 0.03 eV per atom and volumes by 1% on average. Its competing phases and elements may have used any of our builds. Put on one zero, their energies agreed within 0.13 meV per atom in nine of ten, but about one magnetic run in fifty ended in another state."}, "notes": ["A learned potential took the relaxation's first steps, and DFT finished it. No distortion of lower symmetry was looked for, except any that an order of spins or orbitals brings, so the crystal may be unstable against one.", "The hull is built from a list of measured and predicted phases of these elements, in the same method. Most of those were relaxed by a learned potential and then loosely by DFT, which in a few left the potential's cell as it was.", "The energies of the metals with a U, and of O₂, F₂ and Cl₂, each have a shift that is fitted to measured formation enthalpies.", "A label such as O1 counts that element's sites, in the structure's order.", "The formation energy is relative to hcp Y (ferromagnetic in r²SCAN, unlike the real metal; the moments lower that metal by about 40 meV per Y atom), Fe's fitted energy and O₂'s fitted energy.", "Its gap is called direct or indirect in the zone of the magnetic cell, which is twice as large as the crystal's primitive cell and folds its bands.", "In our tests on oxides, the gap in r²SCAN with a U missed measured ones by 0.5 eV on average, and was about as often too wide as too narrow.", "r²SCAN+U can choose the wrong magnetic order, or give one to a crystal that really has none."], "values": {"formation_energy_eV_per_atom": -2.749, "energy_above_hull_meV_per_atom": 121, "band_gap_eV": 2.18, "gap_is_direct": false, "least_direct_gap_eV": 2.21, "density_g_per_cm3": 4.96, "volume_Å3_per_atom": 12.91, "magnetic_order": "antiferromagnetic", "kind_of_order_is_decided_in_this_method": true, "net_moment_μB_per_formula_unit": 0.0, "dimensions_of_bonding": 3, "is_polar": false, "nearest_neighbours_Å": {"Fe–O": 1.94, "Y–O": 2.18}, "neighbours": {"Y": "6 O at 2.18 to 2.47 Å [2 more O at 3.33 Å]", "Fe": "6 O at 1.94 to 2.12 Å [FeO₆ octahedron, angles 81 to 98°]", "O1": "1 Fe at 1.94 Å and 2 Y at 2.18 and 2.25 Å", "O2": "3 Fe (1 at 2.02 and 2 at 2.12 Å) and 2 Y at 2.46 and 2.47 Å", "O3": "2 Fe at 2.02 and 2.04 Å and 2 Y at 2.22 Å"}, "shortest_distances_of_other_pairs_Å": {"Fe–Fe": 2.96, "Y–Fe": 3.16, "Y–Y": 3.36}, "lowest_mixture_of_other_formulas": [{"formula": "Y3Fe5O12", "space_group": "Ia-3d", "share_of_atoms": 0.8, "formation_energy_eV_per_atom": -2.583, "structure_is_from": "the Materials Project"}, {"formula": "Y2O3", "space_group": "Ia-3", "share_of_atoms": 0.2, "formation_energy_eV_per_atom": -3.96, "structure_is_from": "the Materials Project"}], "energy_above_that_mixture_meV_per_atom": 109}, "measured": ["Measured on YFeO3 (Pnma): band gap 2.58 eV (indirect, n-type).", "Measured on YFeO3 (Pnma): band gap 2.6 eV (n-type).", "Measured on YFeO3 (Pnma): band gap 2.6 eV.", "Measured on YFeO3 (Pnma): band gap 2.58 eV.", "Measured on YFeO3 (perovskite, Pnma): density 5.667 g/cm³ (from unit-cell volume).", "Measured on YFeO3 (Pnma): volume 11.19 Å³/atom (diffraction)."], "structure": {"cell": {"a": 9.534, "b": 4.214, "c": 7.09, "beta": 114.96}, "sites": [["Y", "4i", 0.0528, 0, 0.3016], ["Fe", "4i", 0.3222, 0, 0.9234], ["O", "4i", 0.1612, 0, 0.6404], ["O", "4i", 0.1663, 0, 0.0473], ["O", "4i", 0.4816, 0, 0.8054]], "relaxed_in": "r²SCAN+U (U = 2.5 eV on Fe)", "before_relaxation": {"source": "a calculated one from the Alexandria database", "space_group": "C2/m", "cell": {"a": 9.67, "b": 4.269, "c": 7.145, "beta": 115.14}, "sites": [["Y", "4i", 0.0507, 0, 0.3006], ["Fe", "4i", 0.3222, 0, 0.9229], ["O", "4i", 0.1599, 0, 0.6398], ["O", "4i", 0.1671, 0, 0.0471], ["O", "4i", 0.4799, 0, 0.8047]]}}, "notes_on_the_results": {"notes": ["Through its 6 O, Y shares edges with 2 Y and 5 Fe, and corners with 2 Y (Y–O–Y 144°) and 2 Fe. Through its 6 O, Fe shares edges with 5 Y and 3 Fe, and corners with 2 Y and 2 Fe (Fe–O–Fe 170°).", "The crystal lies 121 meV per atom above another structure of this formula, a measured one (COD 2101386) in space group Pnma. That structure has a formation energy of −2.871 eV per atom and 11.3 Å³ per atom, and is listed with 20 atoms in its primitive cell. On its own mesh of k-points, that structure's gap is 2.8 eV in r²SCAN+U (a full calculation may find another magnetic order, and a gap that differs by about 1 eV).", "Occupations of the d shells' natural orbitals, out of 1 for each spin, with U = 2.5 eV on Fe: Fe, majority 1.00 × 3, 0.99 × 2 and minority 0.28, 0.25, 0.10 × 2, 0.08."]}, "run_times": {"relaxation_and_ground_state": ["The learned potential PET-OMat, first guess at the structure, which DFT may not use (10 atoms): 9 s on 4 vCPUs (AMD EPYC).", "r²SCAN+U single point, 14 runs (spin-polarised): from 8 s (10 atoms, 48 k-points, light settings) to 20 s (20 atoms, 24 k-points, light settings) on 4 vCPUs (Intel Xeon), summing to 3.1 min.", "r²SCAN+U single point, 10 runs (spin-polarised): from 7 s (20 atoms, 30 k-points, light settings) to 54 s (40 atoms, 96 k-points) on 16 vCPUs (Intel Xeon), summing to 3.6 min.", "r²SCAN+U relaxation, 6 runs (spin-polarised): from 9 s (10 atoms, 72 k-points, 6 steps) to 48 s (10 atoms, 288 k-points, 12 steps) on 16 vCPUs (Intel Xeon), summing to 2.5 min.", "r²SCAN+U search for the lowest filling of the orbitals (10 atoms, 24 k-points, spin-polarised, light settings): 11 s on 4 vCPUs (Intel Xeon).", "r²SCAN+U single point (10 atoms, 48 k-points, light settings): 11 s on 4 vCPUs (Intel Xeon).", "r²SCAN+U single point with band energies, 2 runs (20 atoms, 192 k-points, spin-polarised): 45 s (bands at 68 k-points) and 58 s (bands at 146 k-points) on 16 vCPUs (Intel Xeon).", "Together these used 2.3 vCPU-hours."]}}